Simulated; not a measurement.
{"step": "Ta(N(CH3)2)4(NH2)* → Ta(HN(CH3)2)(N(CH3)2)3(NH)*", "face": "ε-TaN(10-11)", "about": "Part of a network of reactions for the thermal atomic layer deposition of TaN on itself. The slab was cut from the crystal at rev-vdW-DF2's lattice (a = 5.210, c = 2.913 Å), and is 9.2 Å thick, with its lowest 58% of atoms held and N outermost. In rev-vdW-DF2 it had the lowest surface energy of 12 endings with the film's own formula, of 4 low-index faces that aren't polar, each in its smallest cell. In rev-vdW-DF2's tests of this slab with Cl, CO and an adatom, a finer k-mesh than the energies' moved an energy of adsorption by up to 0.02 eV (0.7%), a wider cell (where the site was the same) by 0.006 eV (0.3%), and more held layers by 0.03 eV (1.1%), where the percentages are of those energies' mean size. Vibrations are taken on a rigid slab, so by the reduced mass the stretch of a bond to one of its N, other than H's, can be a quarter or more too low. The film is taken to be this form of the crystal, though it may grow in another, or be amorphous.", "method": "Plane-wave PAW DFT in our DFT code. rev-vdW-DF2 made the structures and vibrations, from starts that learned potentials proposed, and r²SCAN+rVV10, optB88-vdW and RPBE are single points on those structures. optB88-vdW is close kin to rev-vdW-DF2, so their agreement shows little, and RPBE has no dispersion, so it binds large fragments too weakly. A star marks what is adsorbed. Each fragment is alone in its cell on a clean face, where a film that grows is crowded and rough. Energies are electronic, with no zero-point energy unless they say so. The slab is Ta84N84, with its lowest 98 atoms held, in a cell of 1.96 nm² by 27.5 Å, with a dipole correction. Its k-mesh is 2×2 shifted for structures and 2×2 shifted for energies, which are extrapolated from a Gaussian smearing of 0.2 eV. Each energy had a search for lower electronic states. rev-vdW-DF2's also tested for a magnet, and the other methods have spin only where it found one. Wavenumbers are with the slab held still, so by the reduced mass the stretch of a bond to one of its atoms is too low, by up to about half where that atom is much the lighter. Reactants and products are each at their lowest found, and apart, from runs that aren't among those timed here. Atoms count as bonded within 1.22 times the sum of their covalent radii plus 0.1 Å, and hollows of different stacking aren't told apart.", "search": "The learned potential PET-MAD began 18 scans and 40 guesses with the bonds half made, and refined the lowest, which it also tried at 24 other places. Another learned potential climbed from 32 copies of the lowest tops. DFT tried 3 of the lowest paths, and a lower one may exist. Moves between sites and conformers are taken to be faster than the step. One calculator jumped between all these structures, which is the likely cause of any warning on its trajectory's energy.", "known_errors": ["Against 15 barriers of small molecules on Ru, Rh, Ir and NiAl, derived from measurements (three are those of functionals that match molecular beams, one of them RPBE), the mean absolute error was 0.41 eV (46% of the mean size) in rev-vdW-DF2, 0.50 (55%) in r²SCAN+rVV10, 0.35 (39%) in optB88-vdW and 0.16 (18%) in RPBE. On average rev-vdW-DF2 put the 7 from the gas 0.56 eV (77%) too low, the 5 splittings on the surface 0.29 eV (31%) too low and the 3 recombinations 0.28 eV (22%) too high. In rev-vdW-DF2, 29 differences between them of over 0.2 eV (0.87 on average) were 58% off, and 86% had the right sign. So rev-vdW-DF2 missed our pass mark (0.2 eV and 25%, with differences under 50% off and 85% right in sign). RPBE met it. Trends between faces are barely tested. No measured case had a halogen, a precursor or a large ligand, or was on Mo or a silicide.", "In all 26 whole reactions that were checked against tabulated enthalpies (of metal halides, carbonyls and RuO₄), all four methods put the way from the gaseous precursor to the film too far uphill, by a mean 1.6 to 1.9 eV a molecule (47% to 57% of the mean size). Their spread doesn't show this error, and how it's shared among the steps is unknown.", "A random 162 steps were searched again on PET-MAD alone, about three times as hard and from another seed. In rev-vdW-DF2 its top was over 0.1 eV lower (about 14% of a typical barrier) in 24, and that much higher in 11. Only 10 of the lower ones were converged saddles that lead to the products, and those were at most 0.5 eV lower.", "As a test of the program alone, VASP made r²SCAN+rVV10 single points on the same structures for 1099 steps of smaller fragments without spin. Its barriers differed from our DFT code's by a mean 0.004 eV (0.6% of their mean size), and by at most 0.03."], "outcome": "The top is a saddle that was converged on DFT's forces, with a negative curvature along its mode. DFT relaxations from its two sides gave the structures before and after it. Those could stop at 0.05 eV/Å, so either may be a shelf and no true minimum.", "top_above_the_reactants_eV": {"rev-vdW-DF2": 1.04, "r²SCAN+rVV10": 1.13, "optB88-vdW": 1.07, "RPBE": 0.98, "range": "0.15 eV, 14% of their mean size (0.09 eV without RPBE)"}, "reaction_energy_eV": {"rev-vdW-DF2": -0.45, "r²SCAN+rVV10": -0.44, "optB88-vdW": -0.48, "RPBE": -0.6, "range": "0.16 eV, 32% of their mean size (0.04 eV without RPBE)", "signs": "agree"}, "rates": {"about": "By transition-state theory, at kT/h over the highest in free energy of the top and the two sides, with no tunnelling, diffusion or count of equivalent paths. Where two fragments meet, a constant is per site, and is to be multiplied by both coverages. The adsorbate's atoms vibrate harmonically on a rigid slab, with imaginary modes and those under 50 cm⁻¹ raised to that, which understates the entropy of what is loosely bound.", "°C": [200, 300, 400], "forward": {"rev-vdW-DF2_zero_point_change_to_the_top_eV": -0.14, "rev-vdW-DF2_prefactor_over_the_top_at_300_°C_per_s": "2.0e+12", "log10_rate_constant_per_s": {"rev-vdW-DF2": [2.7, 4.4, 5.6], "r²SCAN+rVV10": [1.8, 3.6, 4.9], "optB88-vdW": [2.4, 4.1, 5.3], "RPBE": [3.4, 4.9, 6.0], "range": [1.6, 1.3, 1.1], "range_without_RPBE": [0.9, 0.8, 0.7]}}, "backward": {"rev-vdW-DF2_zero_point_change_to_the_top_eV": -0.21, "rev-vdW-DF2_prefactor_over_the_top_at_300_°C_per_s": "2.5e+12", "log10_rate_constant_per_s": {"rev-vdW-DF2": [-1.3, 1.2, 2.9], "r²SCAN+rVV10": [-2.1, 0.4, 2.3], "optB88-vdW": [-1.9, 0.6, 2.4], "RPBE": [-2.2, 0.4, 2.2], "range": [0.9, 0.8, 0.7], "range_without_RPBE": [0.8, 0.8, 0.6]}}}, "in_rev-vdW-DF2": {"apart": {"Ta(N(CH3)2)4(NH2)*": "Ta to 1 N and 2 Ta; N to 1 Ta (×2); N to 2 Ta", "Ta(HN(CH3)2)(N(CH3)2)3(NH)*": "Ta to 1 N and 2 Ta; N to 1 Ta; N to 2 Ta"}, "along_the_path": {"before": {"eV_against_the_top_on_the_structures_mesh": -1.0, "parting_N38–H39_Å": 1.03, "forming_N15–H39_Å": 2.61, "bonded": "Ta to 1 N and 2 Ta; N to 1 Ta (×2); H to 1 Ta; N to 2 Ta"}, "top": {"eV_against_the_top_on_the_structures_mesh": 0.0, "parting_N38–H39_Å": 1.23, "forming_N15–H39_Å": 1.4, "bonded": "Ta to 1 N and 2 Ta; N to 1 Ta; H to 1 Ta (×2); N to 2 Ta"}, "after": {"eV_against_the_top_on_the_structures_mesh": -1.07, "parting_N38–H39_Å": 2.31, "forming_N15–H39_Å": 1.03, "bonded": "Ta to 1 N and 2 Ta; N to 1 Ta; C to 1 Ta; N to 2 Ta"}}, "at_the_top": {"bonds_to_the_slab_Å": {"Ta1–N(s)": [2.12], "Ta1–Ta(s)": [3.08, 3.38], "N6–Ta(s)": [2.24], "H13–Ta(s)": [2.26], "H22–Ta(s)": [2.21], "N38–Ta(s)": [2.22, 2.24]}, "own_bonds_Å": {"Ta1–N6": 2.22, "C2–N6": 1.47, "N6–C7": 1.48, "C11–H13": 1.14, "Ta1–N15": 2.22, "C11–N15": 1.45, "N15–C16": 1.47, "C20–H22": 1.15, "Ta1–N24": 2.04, "C20–N24": 1.43, "N24–C25": 1.46, "Ta1–N33": 2.04, "C29–N33": 1.46, "N33–C34": 1.46, "Ta1–N38": 2.29, "Ta1–H39": 2.21, "N38–H39": 1.23}, "bader_charge_e": -0.3, "bader_charges_e": {"Ta1": 2.42, "C2": 0.28, "N6": -1.17, "C7": 0.3, "C11": 0.29, "N15": -1.13, "C16": 0.33, "C20": 0.36, "N24": -1.13, "C25": 0.33, "C29": 0.34, "N33": -1.11, "C34": 0.34, "N38": -1.43}, "work_function_eV": {"clean": 4.27, "with_it": 3.3}, "d_band_centre_of_the_bonded_atoms_when_clean_eV": 0.88, "largest_move_of_a_slab_atom_Å": 0.22, "wavenumbers_cm-1": "1123i 47 55 75 81 95 101 120 127 136 155 166 179 188 194 215 226 231 244 249 251 258 272 275 277 299 304 310 316 327 341 359 384 392 404 432 466 478 501 502 522 542 580 737 771 904 917 931 942 1019 1023 1024 1032 1054 1056 1058 1065 1093 1094 1097 1110 1118 1119 1131 1139 1197 1219 1222 1238 1309 1339 1379 1385 1388 1397 1398 1402 1405 1409 1410 1414 1422 1424 1427 1431 1434 1438 1440 1444 1447 1450 1456 1464 1481 1498 2415 2475 2835 2864 2869 2872 2876 2888 2890 2900 2902 2911 2914 2916 2930 2945 2961 2973 2993 2999 3017 3031 3042 3074 3264", "structure_Å": "Ta1 0.00 0.00 2.08; C2 -2.96 -0.18 2.18; H3 -2.79 0.85 1.82; H4 -3.95 -0.49 1.81; H5 -3.00 -0.18 3.29; N6 -1.90 -1.09 1.71; C7 -2.20 -2.42 2.26; H8 -3.12 -2.83 1.80; H9 -2.37 -2.37 3.35; H10 -1.40 -3.14 2.07; C11 3.24 0.39 2.02; H12 2.93 1.27 1.43; H13 4.12 -0.16 1.54; H14 3.67 0.76 2.97; N15 2.15 -0.54 2.20; C16 2.58 -1.61 3.11; H17 1.88 -2.46 3.08; H18 2.65 -1.26 4.16; H19 3.56 -2.00 2.79; C20 -0.16 3.14 2.08; H21 -0.98 2.95 1.38; H22 0.69 3.70 1.55; H23 -0.49 3.86 2.86; N24 0.35 1.93 2.65; C25 1.33 2.25 3.69; H26 1.69 1.34 4.18; H27 0.88 2.91 4.46; H28 2.19 2.79 3.26; C29 -0.26 -1.62 4.70; H30 0.51 -1.60 5.50; H31 -1.21 -1.93 5.17; H32 0.02 -2.40 3.98; N33 -0.38 -0.31 4.07; C34 -0.96 0.62 5.03; H35 -0.30 0.75 5.91; H36 -1.12 1.61 4.57; H37 -1.93 0.25 5.41; N38 0.52 -1.76 0.71; H39 1.55 -1.27 1.16; H40 0.42 -2.70 1.13; Ta(s) 1.11 1.04 -0.94; Ta(s) -1.30 -1.20 -0.44; N(s) -0.61 0.74 0.19; Ta(s) 4.44 0.69 -0.53; Ta(s) 0.83 4.43 -0.54; Ta(s) 1.55 -2.21 -1.23"}}, "run_times": ["a search for a fragment's poses with the learned potential PET-MAD (208 atoms): 4,496 s on 16 vCPUs (Intel Xeon).", "a search for a step's saddles with the learned potential PET-MAD (208 atoms): 4,444 s on 16 vCPUs (AMD EPYC).", "rev-vdW-DF2 search for a saddle and its ends in our DFT code, with the learned potential PET-MAD choosing the steps, 2 runs (208 atoms): 4,451 to 7,929 s each on 16 vCPUs (AMD EPYC, Intel Xeon).", "rev-vdW-DF2 relaxation of a slab in our DFT code (168 atoms): 202 s on 16 vCPUs (Intel Xeon).", "a run of our DFT code that needed more memory, 2 runs (168 to 208 atoms): 312 to 645 s each on 16 vCPUs (AMD EPYC, Intel Xeon).", "rev-vdW-DF2 single point on a slab in our DFT code, with a search for lower electronic states, 2 runs (168 to 208 atoms): 890 to 2,439 s each on 32 vCPUs (AMD EPYC, Intel Xeon).", "r²SCAN+rVV10 single point on a slab in our DFT code, with a search for lower electronic states, 2 runs (168 to 208 atoms): 606 to 1,000 s each on 16 vCPUs (Intel Xeon).", "optB88-vdW single point on a slab in our DFT code, with a search for lower electronic states, 2 runs (168 to 208 atoms): 468 to 496 s each on 16 vCPUs (Intel Xeon).", "RPBE single point on a slab in our DFT code, with a search for lower electronic states, 2 runs (168 to 208 atoms): 431 to 584 s each on 16 vCPUs (Intel Xeon).", "rev-vdW-DF2 single point on a slab in our DFT code, with a search for lower electronic states (168 atoms): 192 s on 16 vCPUs (AMD EPYC).", "searches for saddles and their ends with a learned potential, and not DFT (208 atoms): 29 s on one shared H100.", "rev-vdW-DF2 force constants of an adsorbate by finite differences in our DFT code, 7 runs (208 atoms): 3,348 to 5,359 s each on 16 vCPUs (AMD EPYC, Intel Xeon)."]}